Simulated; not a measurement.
{"formula": "Co2FeGa0.5Si0.5", "space_group": "Fm-3m", "property": "random alloy", "of": {"alloy": "Co2FeGa1-xSix", "x": 0.5}, "method": {"name": "r²SCAN on a special quasirandom cell of 64 atoms, at 0 K and without the entropy of mixing", "program": "The DFT code, and icet 4.0 for the arrangement", "known_error": "We have no test on such alloys, and in our tests on eight alloys of two metals, the mixing energy missed the measured or fitted one by 17 meV per atom on average, and by 48 in Cu–Au."}, "notes": ["In our tests on metals, r²SCAN made strong magnets' moments 14% too large on average, and gave moments to many that have no magnetic order, which can also shift a mixing energy.", "The distances are means over each shared site's 8 nearest atoms.", "r²SCAN puts the magnetic metals Cr, Fe and Co too low in energy beside many of their compounds, so one that has been made can seem unstable, most of all where that element is among its competing phases. In our tests, the formation energies of CoSb, Co₂P, Zr₂Co, HfCo₂, FeGe, FeSi and Cr₃Si lay about 0.1 to 0.2 eV per atom above measured ones, but those of Pt's alloys with Cr or Fe (CrPt₃, FePt, FePt₃ and Fe₃Pt) lay about as far below."], "caution": "Some of these results are doubtful; see the notes after them.", "values": {"mixing_energy_meV_per_atom": -19.6, "interaction_parameter_eV_per_shared_site": -0.314, "formation_energy_eV_per_atom": -0.354, "net_spin_moment_μB_per_atom": 1.38, "mean_sizes_of_spin_moments_in_atomic_spheres_μB": {"Co": 1.41, "Fe": 3.01}, "density_g_per_cm3": 8.28, "volume_Å3_per_atom": 11.16, "volume_above_vegards_law_percent": -0.2, "mean_nearest_neighbour_distances_Å": {"Co–Ga": 2.46, "Co–Si": 2.41}}, "structure": {"cell": {"a": 5.632}, "sites": [["Co", "8c", 0.25, 0.25, 0.25], ["Fe", "4a", 0, 0, 0], [{"Ga": 0.5, "Si": 0.5}, "4b", 0.5, 0.5, 0.5]], "relaxed_in": "r²SCAN", "starting_structure": "one between the relaxed Co2FeGa and Co2FeSi, both begun in the structure of Co2FeGa, which is a measured one from the Crystallography Open Database"}, "ground_state": {"method": "r²SCAN", "program": "dft", "energy_above_hull_meV_per_atom": 0}, "notes_on_the_results": {"notes": ["Among measured and predicted phases the hull is of Fe2Co4GaSi (R-3m), and lies 21 meV per atom below the end members in this structure, from which the mixing energy is taken.", "The mixing energy takes the end members on their usual meshes, and would be −19.4 meV per atom with them on the cell's own k-points. In our tests on small cells of metals, the k-points left errors of up to 4 meV per atom in the mixing energy.", "The cell's spins were started in the ferromagnetic order that was found for Co2FeSi, but any on Ga as they lie in Co2FeGa. No other start was tried, so a lower state may exist, and a real alloy's spins may be disordered. The mixing energy is taken from each end member's own lowest state, which for Co2FeGa is ferromagnetic.", "The structure is the supercell's average, in Co2FeGa's symmetry, and the atoms lie up to 0.06 Å from its sites. A learned potential took the relaxation's first steps, and DFT finished it.", "The formation energy is relative to ferromagnetic fcc Co (lower in r²SCAN than its usual form), ferromagnetic bcc Fe, α-Ga and diamond Si.", "Another structure of this formula, one from the Materials Project in space group R-3m, lies 1 meV per atom below the crystal, which counts as a tie, and has nearly the same volume."]}, "run_times": {"this_property": ["r²SCAN single point, 10 runs: from 4 s (4 atoms, 1,024 k-points, light settings) to 37 s (16 atoms, 490 k-points, spin-polarised) on 4 vCPUs, summing to 2.6 min.", "r²SCAN relaxation, 6 runs (spin-polarised): from 8 s (4 atoms, 9×9×9 k-mesh, 4 steps) to 40 s (16 atoms, 210 k-points, 7 steps) on 4 vCPUs, summing to 2.1 min.", "r²SCAN single point, 3 runs (spin-polarised, light settings): from 11 s (4 atoms, 1,024 k-points) to 2.4 min (8 atoms, 512 k-points) on 4 vCPUs, summing to 3.3 min.", "r²SCAN single point with band energies, 2 runs (4 atoms, 17×17×17 k-mesh, spin-polarised): 12 s (bands at 5 k-points) and 13 s (bands at 145 k-points) on 4 vCPUs.", "The learned potential PET-OMat, first guess at the structure, which DFT may not use (4 atoms): 8 s on 4 vCPUs (AMD EPYC).", "r²SCAN single point, 11 runs: from 4 s (4 atoms, 6×6×6 k-mesh, spin-polarised) to 15 s (8 atoms, 512 k-points, spin-polarised, light settings) on 4 vCPUs (AMD EPYC), summing to 1.8 min.", "r²SCAN single point, 5 runs (spin-polarised): from 9 s (16 atoms, 256 k-points, light settings) to 9.5 min (64 atoms, 5×5×5 k-mesh) on 16 vCPUs (AMD EPYC), summing to 10 min.", "r²SCAN relaxation (4 atoms, 1,024 k-points, spin-polarised, 5 steps): 11 s on 4 vCPUs (AMD EPYC).", "r²SCAN relaxation, 6 runs (spin-polarised): from 9 s (4 atoms, 17×17×17 k-mesh, 4 steps) to 8.2 min (64 atoms, 4×4×4 k-mesh, 4 steps) on 16 vCPUs (AMD EPYC), summing to 9.2 min.", "r²SCAN single point with band energies, 3 runs (4 atoms, 17×17×17 k-mesh, spin-polarised): from 13 s (bands at 12 k-points) to 15 s (bands at 177 k-points) on 4 vCPUs (AMD EPYC), summing to 41 s.", "The learned potential PET-OMat, relaxations of the shaken end members, with the choice of their supercell (64 atoms): 21 s on 4 vCPUs (AMD EPYC).", "icet and the learned potential PET-OMat, search for a special quasirandom structure, and its relaxation to start DFT from (64 atoms): 22 s on 4 vCPUs (AMD EPYC).", "Together these used 6.0 vCPU-hours.", "Its runs, timed or not, include those on its pure end members."]}}